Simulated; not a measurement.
{"formula": "Ba2PdInO6", "space_group": "Fm-3m", "property": "band gap", "method": {"name": "HSE06, without phonons or spin–orbit coupling", "program": "The DFT code, with its own PAW data", "known_error": "We have no test on such magnets, and in our tests on 44 magnetic insulators of 3d metals HSE06 missed the measured gap by 0.7 eV on average."}, "notes": ["HSE06 with spin–orbit coupling isn't set up here for magnets.", "Spin–orbit coupling, which is left out, may change this gap.", "The remaining notes are on the crystal's structure and ground state.", "Without a U, r²SCAN can turn an insulating oxide or halide with moments into a metal.", "r²SCAN can give a metal moments that are too large, or that the real one lacks, and can choose the wrong order."], "caution": "Some of these results are doubtful; see the notes after them.", "structure": {"cell": {"a": 8.227}, "sites": [["Ba", "8c", 0.25, 0.25, 0.25], ["Pd", "4a", 0, 0, 0], ["In", "4b", 0.5, 0.5, 0.5], ["O", "24e", 0.2414, 0, 0]], "relaxed_in": "r²SCAN", "starting_structure": "a calculated one from the Alexandria database"}, "values": {"band_gap_eV": 0.24, "gap_type": null, "least_direct_gap_eV": null, "band_gap_with_spin_orbit_eV": null, "sizes_of_the_largest_moments_within_atomic_spheres_μB": {"Pd": 0.36}}, "ground_state": {"method": "r²SCAN", "program": "dft", "energy_above_hull_meV_per_atom": 73, "band_gap_eV": 0.0, "magnetic_order": "ferromagnetic"}, "notes_on_the_results": {"notes": ["By itself the majority spin has a gap of 1.58 eV, and the minority spin one of 0.24.", "The band edges were sought over the whole zone, but the least direct gap wasn't.", "HSE06's state is the lowest that the DFT code found in a search among other orbitals, spin states and valences, in the ground state's cell and magnetic order.", "It lies 15 meV per atom below the state that HSE06 reaches without a search, which has no gap.", "Its electrons have less symmetry than the structure, which wasn't relaxed in that state.", "A distortion would probably widen the gap.", "The search can miss a lower state, and doesn't try orders of the charges or orbitals that need a larger cell.", "The gap is from a k-mesh of 125 points, and changes by under 1% on one of 343.", "HSE06 can hold up moments and open a false gap in a compound of a 4d or 5d metal that is really a metal, as many ruthenates and molybdates are.", "The remaining notes are on the crystal's structure and ground state.", "The Pd ions lie on a symmetry axis and, by a rough count from the net moment, may have their d level partly filled. Uniform strains that split it led to no clearly lower state, but no run started from a Jahn–Teller distortion that alternates from ion to ion. So r²SCAN could have missed a gap that needs such a distortion, or an order of the orbitals or charges."]}, "run_times": {"this_property": ["HSE06 single point (10 atoms, 5×5×5 k-mesh, spin-polarised): 15 s on 16 vCPUs (Intel Xeon).", "HSE06 search for a lower state of the electrons (10 atoms, 5×5×5 k-mesh, spin-polarised): 7.3 min on 16 vCPUs (Intel Xeon).", "HSE06 single point with a search for the band edges (10 atoms, 5×5×5 k-mesh, spin-polarised): 23 s on 16 vCPUs (Intel Xeon).", "HSE06 single point with a search for the band edges, on a denser k-mesh (10 atoms, 7×7×7 k-mesh, spin-polarised): 60 s on 16 vCPUs (Intel Xeon).", "Together these used 2.4 vCPU-hours."]}}